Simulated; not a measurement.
{"formula": "ZnO", "space_group": "P6_3mc", "property": "point defect", "of": {"defect": "Li on Zn's site", "site": ["Zn", "2a", 0, 0, 0]}, "method": {"name": "r²SCAN supercell at one k-point, searched from several starting structures in PBEsol, corrected for its size, and set against HSE06's band edges", "program": "VASP 6.6.1, with our DFT code for the band edges and the permittivity, and pydefect 0.10.1 for the correction", "known_error": "Twenty-four acceptors' levels were 0.26 eV from measured ones on average, and mostly too deep; formation energies were 0.5 eV off for Schottky and Frenkel pairs, nearly all in halides, and a like calculation of neutral oxygen vacancies was 0.8 eV off."}, "notes": ["The remaining notes are on the crystal's structure and ground state.", "A crystal with this formula and space group has been made, but this one began from another, predicted structure, and needn't have the same arrangement of atoms.", "The gap of an oxide of Zn, Cd, In or tetravalent Sn in r²SCAN is often half the real one."], "caution": "Some of these results are doubtful; see the notes after them.", "structure": {"cell": {"a": 3.224, "c": 15.732}, "sites": [["Zn", "2a", 0, 0, 0], ["Zn", "2b", "1/3", "2/3", 0.1665], ["Zn", "2b", "1/3", "2/3", 0.8333], ["O", "2a", 0, 0, 0.1252], ["O", "2b", "1/3", "2/3", 0.292], ["O", "2b", "1/3", "2/3", 0.9588]], "relaxed_in": "r²SCAN", "starting_structure": "a calculated one from the Open Quantum Materials Database"}, "values": {"host_band_gap_eV": 2.44, "stable_charges": [0, -1], "further_charges_may_be_stable": true, "transition_levels": [{"charges": "0/-1", "above_valence_band_eV": null, "below_conduction_band_eV": null}], "formation_energy_with_fermi_level_at_valence_band_top_eV": {"0": null, "-1": 2.03}, "formation_energy_with_fermi_level_in_mid_gap_eV": 0.81, "growth_for_these_energies": {"favours_the_defect": "most", "chemical_potentials_from_elements_at_0_K_eV": {"Li": -2.48, "Zn": -2.16}, "in_equilibrium_with": ["O₂ gas at 1000 K and 1 bar", "solid Li₁₀Zn₄O₉ from the Materials Project"]}}, "ground_state": {"method": "r²SCAN", "program": "our DFT code", "energy_above_hull_meV_per_atom": 6, "magnetic_order": "none"}, "notes_on_the_results": {"notes": ["Charges from +1 to −1 were calculated, in a supercell of 108 atoms whose images lie 9.7 Å apart. There, at one mean-value k-point, away from Γ, VASP relaxed ten defect structures with PBEsol, and then, with r²SCAN, the best at each charge that the defect held. A relaxation stops, often at its first step in the second functional, once it is predicted to gain under 4 meV more in the first or 8 meV in the second, and that gain is counted. One that runs out of steps may have up to 50 meV left. The size correction (after Kumagai and Oba) uses a static permittivity of 9.1 to 9.4 by axis. Of three sites it is on the one that is lowest at a charge of −1, by 0.01 and 0.03 eV in PBEsol. Its other charges were started only there, and on another site its levels may differ.", "Aligned by the mean electrostatic potential, HSE06's valence-band top lies 0.91 eV below r²SCAN's, and its conduction-band bottom 0.37 eV above r²SCAN's, whose gap is 1.16 eV with the supercell's settings. Unless it is said below, a deep level stays put while those edges move, so its depth changes by that edge's shift.", "The level (0/−1) isn't settled: at a charge of 0, the search for a trapped hole found only one that has at most a quarter of its orbital on any one atom, and whose depth this method can't give. It isn't known whether the defect can turn positive.", "At a charge of −1, it has 4 O at 1.96 Å, where Zn had 4 O at 1.97 Å.", "These further numbers aren't settled. A state at a charge of 0 isn't counted, since a carrier might trap itself more deeply. If it is counted, then by r²SCAN's own states, at +1, 0 and −1, (0/−1) lies 0.11 eV above the valence-band top. A carrier in a wide orbital is counted from its band edge there, and moves with it from r²SCAN to HSE06. The energy of a hole in a wide orbital depends on the cell. At its one k-point, the perfect crystal's highest filled level lies 0.13 eV below the valence-band top. At a charge of 0 the search for a trapped hole found one that is bound by 0.49 eV, but only 13% of it lies on its leading atom. The distortion that traps the hole costs 0.38 eV, so that its light would peak at 1.57 eV.", "These numbers aren't settled, and are only for information. With the Fermi level at the valence-band top, the formation energy came out at 1.84 eV or less at a charge of 0. A bound isn't a run's energy, but that of the next charge with a weakly bound carrier added.", "With the Fermi level at the valence-band top, the formation energy is 2.12 eV at a charge of +1. By these runs that charge is never stable, and in a larger cell the defect may not keep it.", "O₂ is taken as no richer than at 1000 K and 1 bar, and all else is at 0 K. With the Fermi level less than 0.41 eV below the conduction-band bottom its energy is below zero, so it would form until it had pushed the Fermi level back.", "Only the nearest neighbours are listed, so longer bonds may be left out. HSE06 often makes so wide a gap too narrow, by a few tenths of an eV or, in the widest, by over 2 eV, so levels may lie further from one edge or both than is given, and one just inside the true gap may be missed. The edges' error also passes into the formation energies of charged states, and of those with a shallow or localised carrier.", "The remaining notes are on the crystal's structure and ground state.", "The crystal lies 6 meV per atom above another structure of this formula, a measured one (COD 2300450) in space group P6_3mc too but with its atoms arranged differently."]}, "run_times": {"this_property": ["Our DFT code, r²SCAN single point (12 atoms, 98 k-points): 8 s on 4 vCPUs (AMD EPYC).", "Our DFT code, HSE06 single point (12 atoms, 162 k-points): 40 s on 16 vCPUs (AMD EPYC).", "Our DFT code, r²SCAN single point with band energies (12 atoms, 162 k-points, bands at 4 k-points): 9 s on 4 vCPUs (AMD EPYC).", "Our DFT code, r²SCAN DFPT Γ-point phonons, permittivity and Born charges with their ground state (12 atoms, 200 k-points, 675-point k-mesh for the density and further k-points of its own for the field's response): 90 s on 16 vCPUs (AMD EPYC).", "pydefect, finite-size charge corrections, 13 runs: 3 to 5 s each on 4 vCPUs (AMD EPYC), summing to 44 s.", "Its runs, timed or not, include those on the perfect crystal, and any on an element, but not those behind its hull of competing phases."]}}